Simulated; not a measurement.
{"formula": "CsWF6", "space_group": "C2/c", "property": "relaxed structure and formation energy", "method": {"name": "r²SCAN+U (U = 3 eV on W)", "program": "dft", "known_error": "On oxides and halides with a U in our tests, it missed measured formation enthalpies by 0.03 eV per atom and volumes by 1% on average. Its competing phases and elements may have used any of our builds. Put on one zero, their energies agreed within 0.13 meV per atom in nine of ten, but about one magnetic run in fifty ended in another state."}, "notes": ["A learned potential took the relaxation's first steps, and DFT finished it. No distortion of lower symmetry was looked for, except any that an order of spins or orbitals brings, so the crystal may be unstable against one.", "The values with spin–orbit coupling rest on a further run, with no atom moved and the spins started along c. All the others leave it out.", "The hull is built from a list of measured and predicted phases of these elements, in the same method. Most of those were relaxed by a learned potential and then loosely by DFT, which in a few left the potential's cell as it was.", "The energies of the metals with a U, and of O₂, F₂ and Cl₂, each have a shift that is fitted to measured formation enthalpies.", "In our tests on fluorides of Cr and Co, the method favoured the metal's higher valence by about 0.2 eV per metal atom, which bears on the energy above the hull.", "A label such as F1 counts that element's sites, in the structure's order.", "The formation energy is relative to bcc Cs, W's fitted energy and F₂'s fitted energy.", "The formation energy isn't corrected for spin–orbit coupling.", "The gap in r²SCAN+U may be too narrow, but a U on Mo or W can also open a gap in a crystal that is really a metal.", "The magnetic orders were compared without spin–orbit coupling, which is strong on W, and can change which is lowest.", "r²SCAN+U can choose the wrong magnetic order, or give one to a crystal that really has none.", "A U can give moments to a compound with one d electron that really has none, as it does the metal SrVO₃, and VO₂, whose ions really pair."], "caution": "Some of these results are doubtful; see the notes after them.", "structure": {"cell": {"a": 11.23, "b": 5.055, "c": 10.819, "beta": 99.29}, "sites": [["Cs", "4e", 0, 0.1232, 0.25], ["W", "4c", 0.25, 0.25, 0], ["F", "8f", 0.1096, 0.3923, 0.8976], ["F", "8f", 0.1476, 0.0326, 0.533], ["F", "8f", 0.2151, 0.408, 0.1485]], "relaxed_in": "r²SCAN+U (U = 3 eV on W)", "before_relaxation": {"source": "a calculated one from the Open Quantum Materials Database", "space_group": "C2/c", "cell": {"a": 9.991, "b": 4.973, "c": 10.129, "beta": 101.32}, "sites": [["Cs", "4e", 0, 0.1266, 0.25], ["W", "4c", 0.25, 0.25, 0], ["F", "8f", 0.0813, 0.3894, 0.9021], ["F", "8f", 0.1568, 0.0631, 0.5452], ["F", "8f", 0.2154, 0.4237, 0.1591]]}}, "values": {"formation_energy_eV_per_atom": -2.957, "energy_above_hull_meV_per_atom": 13, "band_gap_eV": 2.1, "gap_is_direct": false, "least_direct_gap_eV": 2.13, "density_g_per_cm3": 4.72, "volume_Å3_per_atom": 18.94, "magnetic_order": "ferromagnetic", "kind_of_order_is_decided_in_this_method": false, "net_moment_μB_per_formula_unit": 1.0, "band_gap_with_spin_orbit_eV": 2.05, "dimensions_of_bonding": 3, "is_polar": false, "nearest_neighbours_Å": {"W–F": 1.89, "Cs–F": 3.07}, "neighbours": {"Cs": "12 F at 3.07 to 3.39 Å [distorted CsF₁₂ anticuboctahedron]", "W": "6 F (2 at 1.89, 2 at 1.90 and 2 at 1.91 Å) [WF₆ octahedron, angles 86 to 94°]", "F1": "1 W at 1.91 Å and 2 Cs at 3.07 and 3.20 Å", "F2": "1 W at 1.90 Å and 2 Cs at 3.18 and 3.27 Å", "F3": "1 W at 1.89 Å and 2 Cs at 3.16 and 3.39 Å"}, "lowest_mixture_of_other_formulas": [{"formula": "CsWF7", "space_group": "Pa-3", "share_of_atoms": 0.675, "formation_energy_eV_per_atom": -2.961, "structure_is_from": "the Materials Project"}, {"formula": "Cs2WF6", "space_group": "P-3m1", "share_of_atoms": 0.225, "formation_energy_eV_per_atom": -2.988, "structure_is_from": "our own calculations"}, {"formula": "WF3", "space_group": "R-3c", "share_of_atoms": 0.1, "formation_energy_eV_per_atom": -2.493, "structure_is_from": "our own calculations"}], "energy_above_that_mixture_meV_per_atom": -36}, "measured": ["Measured on CsWF6 (phase not stated): formation enthalpy -2253 kJ/mol (single crystal)."], "notes_on_the_results": {"notes": ["The lowest orders that were compared lie within 1 meV per magnetic atom of each other, so in this method the crystal would order only below about 10 K, if at all, unless other pairs of spins couple more strongly.", "Without a learned potential's first steps, DFT ends in a similar structure, which isn't clearly lower.", "The crystal lies 13 meV per atom above another structure of this formula, one from our own calculations in space group R-3. That structure has a formation energy of −2.970 eV per atom and 18.0 Å³ per atom, and is listed with 8 atoms in its primitive cell. On its own mesh of k-points, that structure's gap is 2.0 eV in r²SCAN+U (a full calculation may find another magnetic order, and a gap that differs by about 1 eV).", "The magnetic order is undecided, since the lowest states are too close to rank with confidence.", "Occupations of the d shells' natural orbitals, out of 1 for each spin, with U = 3 eV on W: W, majority 0.97, 0.32 × 2, 0.25 × 2 and minority 0.31 × 2, 0.23 × 2, 0.19.", "The electrons with a U may settle in several states, and this is the lowest that a search found in this cell.", "The band gap is indirect, from the zone-boundary point k = (1, 0, 0) to a point near k = (0.07, 0.56, 0.06). Both edges of the gap belong to the majority spin. The least direct gap within one spin lies at a point near k = (1, 0.27, 0). Here k is in the reciprocal axes of the conventional cell."]}, "run_times": {"relaxation_and_ground_state": ["The learned potential PET-MAD, first guess at the structure, which DFT may not use (16 atoms): 12 s on 4 vCPUs (Intel Xeon).", "r²SCAN+U single point, 19 runs (16 atoms): from 7 s (24 k-points, light settings) to 43 s (36 k-points, spin-polarised) on 4 vCPUs (Intel Xeon), summing to 7.5 min.", "r²SCAN+U single point, 24 runs (spin-polarised): from 8 s (32 atoms, 12 k-points, light settings) to 39 s (16 atoms, 144 k-points) on 16 vCPUs (Intel Xeon), summing to 7.0 min.", "r²SCAN+U search for the lowest filling of the orbitals, 4 runs (16 atoms, spin-polarised, light settings): from 22 s (9 k-points) to 13 min (15 k-points) on 4 vCPUs (Intel Xeon), summing to 16 min.", "r²SCAN+U relaxation, 4 runs (16 atoms, spin-polarised): from 11 s (24 k-points, 2 steps) to 18 s (24 k-points, 7 steps) on 16 vCPUs (Intel Xeon), summing to 60 s.", "r²SCAN+U single point with band energies, 3 runs (16 atoms, spin-polarised): from 5 s (24 k-points, bands at 17 k-points) to 34 s (144 k-points, bands at 75 k-points) on 16 vCPUs, summing to 57 s.", "r²SCAN+U+SOC single point with band energies (16 atoms, 24 k-points, bands at 17 k-points): 28 s on 16 vCPUs (Intel Xeon).", "Together these used 4.1 vCPU-hours."]}}